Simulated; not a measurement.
{"series": "Guests making the same hops into vacancies of amorphous Ru₇₂B₂₈, in which only the guest changes", "guest": "Pt", "host": "amorphous Ru₇₂B₂₈", "what": "One Pt atom on a site of Ru, hopping into a vacancy of that site's element beside it. A real glass needn't diffuse by vacancies, which can close up, above all when it's warm.", "method": "Plane-wave PAW DFT in our DFT code, in neutral cells at the host's own lattice, with a Gaussian smearing of 0.1 eV and no vibrational terms. r²SCAN relaxed the atoms to about 0.025 eV/Å, and ran climbing-image elastic bands to 0.06, at the one k-point (¼, ¼, ¼) and without the program's default test that a top has only one unstable direction. Its energies are single points with a search for lower electronic states, on a shifted 2×2×2 mesh, with a smooth cutoff centred on 570 eV, and are extrapolated to no smearing. PBEsol and RPBE have the same structures, scaled to the host's volume in that functional, with no relaxation or search of their own, so a very low barrier can come out negative. They start from r²SCAN's state, or for a foreign guest from V to Ni afresh, with a moment on it.", "search": "The learned potential PET-MAD-S 1.6 tried 24 random vacancies, each with up to three of its nearest like atoms. 24 stayed open at both ends of a hop with a barrier, and each took its easiest such hop. r²SCAN ran 12 of them for the host's own atom, and these are among those that it confirmed. So they aren't a fair sample of all its sites, and probably favour that atom over a guest. A guest starts from that atom's band. The potential also relaxed three bowed paths for it, and r²SCAN ran the lowest that went another way, if that was about as low. Other neighbours' hops, and the vacancy's way back round the guest, weren't tried.", "definitions": "The substitution energy is that of exchanging a host atom for the guest, with both elements as reservoirs. It and the binding count from any lower state to which the host relaxed once its atom was put back (host_settled_by_eV). A vacancy's formation energy is against its own element too. The binding is positive where the guest makes the vacancy cheaper to form. The barrier is the path's top over its start. The activation over the host's own atom is the guest's barrier, less that atom's on the same hop and less the binding. An element's reference is its crystal, relaxed in each functional: face-centred cubic Pt; hexagonal close-packed Ru. A rate is (kT/h) exp(−barrier/kT), with that prefactor assumed, for a guest that is already at the start. It ignores the hop back, and so is no rate of diffusion. Neighbours lie within 0.45 Å of the sum of the two covalent radii. Charges and volumes are Bader's, and are null where the program warned of unstable basins at or beside the guest, and for Be, whose charges proved erratic. Moments are Hirshfeld's, and in a host that is otherwise no magnet a small one on the cell alone may be an artefact. atoms_near lists those within 3.6 Å of the guest, by their x, y and z from it in Å. band is at the one k-point, and gives each image's distance of the guest from its start in Å, and its energy in eV. Of the other bands, an unfinished one was usually stopped as too high, so its top is no saddle, and one to no well ends under 0.05 eV below its top. band's_warnings are the program's own codes. estimated_change_at_a_relaxed_volume_eV comes from the pressures and the bulk modulus, and isn't included in any value.", "lab_check": "This missed its check. In 16 cases in Pd–Cu–Si and Fe–Ni–B glasses, changes between guests in the main method's mean activation over the host's own atom were set against those in measured activation energies of diffusion (as tabulated by Faupel et al., Rev. Mod. Phys., 2003). They were off by a mean of 0.92 eV, or 105% of their measured size, and 20 of the 45 over 0.3 eV had the right sign. No barrier, binding, substitution energy or vacancy's energy was checked by itself.", "known_errors": "Sites differ, and one guest's barriers in one host scatter by a median 60% of their mean. A missed path leaves a barrier too high. Twice as many bowed paths from another seed moved 48 barriers by a mean of 0.000 eV (0.0% of their mean size). Going from the one k-point to the mesh moved 1309 barriers of voids and vacancies by a mean of 0.05 eV (5% of their mean size), and a 3×3×3 mesh then moved 16 voids' barriers by a mean of 0.02 eV (1% of their mean size). VASP's r²SCAN, on the same structures, differed from 23 barriers by a mean of 0.005 eV (0.5% of their mean size). The test of a top's order left 13 voids' barriers unchanged, 12 of them in metallic glasses. Three more, in trial cells of nitrides, gave no comparison, as the repeat found a lower start. No larger cell was tried.", "the_host": {"cells": "3 periodic cells with no surface, chosen from four or five for a low energy and no strong Bragg peak, though so small a cell can be partly ordered or demixed. Learned potentials quenched them from the melt (NEP89, under 1 GPa, at about 10, 40 and 600 K/ps). The learned PET-MAD-S 1.6 annealed each briefly and kept whichever of 270 or more local disturbances, swaps of unlike atoms among them, lowered it, and r²SCAN relaxed it to about zero stress. Such a glass can still settle further, and a deposited film can be more porous, less pure or crystalline.", "atoms_in_a_cell": {"B": 30, "Ru": 78}, "in_r²SCAN_without_spin": {"density_g_cm3": 10.73, "one_cell's_rough_bulk_modulus_GPa": 310, "states_at_the_Fermi_level_per_eV_and_atom": 0.76, "mean_Bader_charges_e": {"B": -0.12, "Ru": 0.05}}}, "over_the_hops": {"on_Ru_sites": {"substitution_energy_eV": {"count": 4, "mean": {"r²SCAN": 0.04, "PBEsol": 0.01, "RPBE": 0.04}, "r²SCAN's_range": [-0.13, 0.38], "r²SCAN's_standard_error": 0.12, "methods'_agreement_beyond_0.05_eV": {"on_each_member's_sign": {"agree": 2, "disagree": 0, "too_close_to_tell": 2}, "on_each_pair's_order": {"agree": 5, "disagree": 0, "too_close_to_tell": 1}}}, "binding_to_the_vacancy_eV": {"count": 4, "mean": {"r²SCAN": 0.34, "PBEsol": 0.3, "RPBE": 0.31}, "r²SCAN's_range": [0.25, 0.49], "r²SCAN's_standard_error": 0.06, "methods'_agreement_beyond_0.05_eV": {"on_each_member's_sign": {"agree": 4, "disagree": 0}, "on_each_pair's_order": {"agree": 4, "disagree": 0, "too_close_to_tell": 2}}}, "barrier_eV": {"count": 4, "mean": {"r²SCAN": 0.61, "PBEsol": 0.57, "RPBE": 0.54}, "r²SCAN's_range": [0.18, 1.29], "r²SCAN's_standard_error": 0.24, "methods'_agreement_beyond_0.05_eV": {"on_each_member's_sign": {"agree": 4, "disagree": 0}, "on_each_pair's_order": {"agree": 6, "disagree": 0}}}, "activation_over_the_host's_own_atom_eV": {"count": 4, "mean": {"r²SCAN": -0.52, "PBEsol": -0.5, "RPBE": -0.48}, "r²SCAN's_range": [-0.9, -0.07], "r²SCAN's_standard_error": 0.17, "methods'_agreement_beyond_0.05_eV": {"on_each_member's_sign": {"agree": 3, "disagree": 0, "too_close_to_tell": 1}, "on_each_pair's_order": {"agree": 6, "disagree": 0}}}}}, "hops": [{"hop": 1, "cell": 1, "between_sites_of": "Ru", "barrier_eV": {"r²SCAN": 0.18, "PBEsol": 0.07, "RPBE": 0.08}, "end_over_start_eV": {"r²SCAN": -0.31, "PBEsol": -0.48, "RPBE": -0.29}, "substitution_energy_eV": {"r²SCAN": -0.05, "PBEsol": -0.08, "RPBE": -0.02}, "binding_to_the_vacancy_eV": {"r²SCAN": 0.27, "PBEsol": 0.21, "RPBE": 0.22}, "activation_over_the_host's_own_atom_eV": {"r²SCAN": -0.61, "PBEsol": -0.55, "RPBE": -0.59}, "barrier_of_the_host's_own_atom_eV": {"r²SCAN": 0.53, "PBEsol": 0.41, "RPBE": 0.45}, "vacancy's_formation_energy_with_no_guest_eV": {"r²SCAN": 1.32, "PBEsol": 1.59, "RPBE": 1.26}, "log10_of_the_hop's_rate_per_s": {"100 °C": {"r²SCAN": 10.5, "PBEsol": 12.0, "RPBE": 11.8, "spread": 1.5}, "400 °C": {"r²SCAN": 11.8, "PBEsol": 12.7, "RPBE": 12.5, "spread": 0.9}}, "in_r²SCAN": {"with_no_vacancy": {"distance_from_the_site_Å": 0.2, "neighbours": {"B": {"count": 3, "shortest_Å": 2.08, "mean_Å": 2.21}, "Ru": {"count": 9, "shortest_Å": 2.66, "mean_Å": 2.78}}, "charge_e": -0.6, "volume_Å³": 16.1, "moment_μB": 0.0}, "at_the_start": {"neighbours": {"B": {"count": 3, "shortest_Å": 2.08, "mean_Å": 2.19}, "Ru": {"count": 9, "shortest_Å": 2.7, "mean_Å": 2.9}}, "charge_e": -0.52, "volume_Å³": 18.3, "moment_μB": 0.0, "atoms_near": "B 1.29 1.00 1.30; B -0.08 -2.16 0.58; B -0.71 1.79 -1.15; Ru -1.52 -2.04 -0.92; Ru 1.36 2.36 -0.44; Ru 0.08 0.57 -2.73; Ru -0.31 0.32 2.77; Ru -2.53 0.46 -1.12; Ru -2.04 -1.18 1.61; Ru 1.94 -1.20 2.01; Ru -1.88 2.02 1.38; Ru 3.17 0.71 0.21; Ru 0.24 -2.17 -2.77"}, "at_the_top": {"neighbours": {"B": {"count": 3, "shortest_Å": 2.05, "mean_Å": 2.28}, "Ru": {"count": 8, "shortest_Å": 2.68, "mean_Å": 2.9}}, "charge_e": -0.53, "volume_Å³": 18.7, "moment_μB": 0.0, "atoms_near": "B 0.72 1.29 1.42; B -0.51 -2.00 0.65; B -1.17 2.13 -1.00; Ru -0.31 0.95 -2.48; Ru -1.84 -1.76 -0.95; Ru 0.99 2.64 -0.41; Ru 1.65 -0.92 2.16; Ru -1.85 1.97 1.04; Ru -2.25 -0.78 1.73; Ru 2.81 1.11 0.49; Ru -2.86 0.70 -1.13; Ru -0.60 0.81 3.16; Ru -0.02 -1.81 -2.79; B 0.87 -3.01 1.22; Ru 2.48 1.32 -2.19"}, "moving_most_across_the_top": "the guest", "at_the_end": {"neighbours": {"B": {"count": 3, "shortest_Å": 2.26, "mean_Å": 2.34}, "Ru": {"count": 11, "shortest_Å": 2.74, "mean_Å": 2.91}}, "charge_e": -0.41, "volume_Å³": 17.2, "moment_μB": 0.0}, "jump_Å": 1.67, "neighbours_left_behind": 5, "other_atoms_that_moved_over_1_Å": [], "band": [[0.0, 0.0], [0.1, 0.15], [0.4, 0.27], [0.9, 0.11], [1.5, -0.25], [1.5, -0.35], [1.6, -0.26], [1.7, -0.25]], "band's_warnings": ["neb_end_point"], "moved_with_spin": false, "rise_in_the_cell's_pressure_from_start_to_top_GPa": -0.28, "estimated_change_at_a_relaxed_volume_eV": {"barrier": -0.01}}}, {"hop": 2, "cell": 1, "between_sites_of": "Ru", "barrier_eV": {"r²SCAN": 0.43, "PBEsol": 0.42, "RPBE": 0.34}, "end_over_start_eV": {"r²SCAN": -0.22, "PBEsol": -0.22, "RPBE": -0.26}, "substitution_energy_eV": {"r²SCAN": -0.04, "PBEsol": -0.04, "RPBE": -0.05}, "binding_to_the_vacancy_eV": {"r²SCAN": 0.35, "PBEsol": 0.36, "RPBE": 0.31}, "activation_over_the_host's_own_atom_eV": {"r²SCAN": -0.48, "PBEsol": -0.5, "RPBE": -0.43}, "barrier_of_the_host's_own_atom_eV": {"r²SCAN": 0.56, "PBEsol": 0.57, "RPBE": 0.46}, "vacancy's_formation_energy_with_no_guest_eV": {"r²SCAN": 1.85, "PBEsol": 2.08, "RPBE": 1.79}, "log10_of_the_hop's_rate_per_s": {"100 °C": {"r²SCAN": 7.1, "PBEsol": 7.2, "RPBE": 8.3, "spread": 1.2}, "400 °C": {"r²SCAN": 9.9, "PBEsol": 10.0, "RPBE": 10.6, "spread": 0.7}}, "in_r²SCAN": {"with_no_vacancy": {"distance_from_the_site_Å": 0.1, "neighbours": {"B": {"count": 2, "shortest_Å": 2.23, "mean_Å": 2.24}, "Ru": {"count": 10, "shortest_Å": 2.59, "mean_Å": 2.76}}, "charge_e": -0.56, "volume_Å³": 16.4, "moment_μB": 0.0}, "at_the_start": {"neighbours": {"B": {"count": 2, "shortest_Å": 2.17, "mean_Å": 2.2}, "Ru": {"count": 8, "shortest_Å": 2.56, "mean_Å": 2.74}}, "charge_e": -0.5, "volume_Å³": 17.6, "moment_μB": 0.0, "atoms_near": "B -0.80 -1.74 -1.01; B -1.53 -0.19 -1.61; Ru 2.23 1.16 -0.49; Ru 0.21 -1.41 2.28; Ru -1.97 1.68 -0.74; Ru -1.78 0.58 1.96; Ru 0.42 -0.61 -2.61; Ru 1.40 1.28 1.96; Ru -2.67 -1.18 -0.05; Ru -0.14 2.90 0.45; B 2.85 -0.45 0.95; Ru 0.42 2.36 -2.26; B 2.39 -1.06 -2.23; B 2.22 -1.99 1.83; Ru -1.22 -3.27 0.51; B -0.25 0.48 3.49"}, "at_the_top": {"neighbours": {"B": {"count": 2, "shortest_Å": 2.22, "mean_Å": 2.23}, "Ru": {"count": 8, "shortest_Å": 2.69, "mean_Å": 2.89}}, "charge_e": -0.39, "volume_Å³": 18.0, "moment_μB": 0.0, "atoms_near": "B -1.25 -1.17 -1.41; B 1.45 -1.01 1.39; B 2.57 0.24 0.69; Ru -0.43 -0.79 2.53; Ru 1.88 1.85 -0.71; Ru 0.08 0.03 -2.78; Ru 1.13 1.93 1.76; B -2.02 0.30 -2.03; Ru -2.00 1.24 1.68; Ru -2.93 -0.52 -0.26; Ru -1.46 -2.58 0.39; B 2.04 -0.49 -2.31; Ru -2.17 2.18 -1.00; Ru 0.08 -2.67 -2.02; Ru -0.42 3.38 0.22; Ru 2.82 -1.95 -0.01; Ru 0.82 -3.05 1.49; B -0.47 1.26 3.25"}, "moving_most_across_the_top": "the guest", "at_the_end": {"neighbours": {"B": {"count": 5, "shortest_Å": 2.18, "mean_Å": 2.27}, "Ru": {"count": 9, "shortest_Å": 2.75, "mean_Å": 2.87}}, "charge_e": -0.45, "volume_Å³": 16.5, "moment_μB": 0.0}, "jump_Å": 2.24, "neighbours_left_behind": 6, "other_atoms_that_moved_over_1_Å": [], "band": [[0.0, 0.0], [0.1, 0.17], [0.2, 0.28], [0.4, 0.36], [0.7, 0.4], [1.1, 0.37], [1.6, 0.34], [1.8, 0.26], [2.0, 0.03], [2.1, -0.15], [2.2, -0.27]], "moved_with_spin": false, "rise_in_the_cell's_pressure_from_start_to_top_GPa": 0.0, "estimated_change_at_a_relaxed_volume_eV": {"barrier": 0.0}}}, {"hop": 3, "cell": 2, "between_sites_of": "Ru", "barrier_eV": {"r²SCAN": 0.54, "PBEsol": 0.54, "RPBE": 0.51}, "end_over_start_eV": {"r²SCAN": 0.1, "PBEsol": 0.09, "RPBE": 0.08}, "substitution_energy_eV": {"r²SCAN": -0.13, "PBEsol": -0.16, "RPBE": -0.11}, "binding_to_the_vacancy_eV": {"r²SCAN": 0.25, "PBEsol": 0.25, "RPBE": 0.23}, "activation_over_the_host's_own_atom_eV": {"r²SCAN": -0.07, "PBEsol": -0.05, "RPBE": -0.07}, "barrier_of_the_host's_own_atom_eV": {"r²SCAN": 0.37, "PBEsol": 0.34, "RPBE": 0.35}, "vacancy's_formation_energy_with_no_guest_eV": {"r²SCAN": 1.36, "PBEsol": 1.6, "RPBE": 1.32}, "log10_of_the_hop's_rate_per_s": {"100 °C": {"r²SCAN": 5.6, "PBEsol": 5.6, "RPBE": 6.1, "spread": 0.5}, "400 °C": {"r²SCAN": 9.1, "PBEsol": 9.1, "RPBE": 9.4, "spread": 0.3}}, "in_r²SCAN": {"with_no_vacancy": {"distance_from_the_site_Å": 0.0, "neighbours": {"B": {"count": 1, "shortest_Å": 2.24, "mean_Å": 2.24}, "Ru": {"count": 10, "shortest_Å": 2.55, "mean_Å": 2.68}}, "charge_e": -0.52, "volume_Å³": 15.7, "moment_μB": 0.0}, "at_the_start": {"neighbours": {"B": {"count": 1, "shortest_Å": 2.18, "mean_Å": 2.18}, "Ru": {"count": 9, "shortest_Å": 2.58, "mean_Å": 2.71}}, "charge_e": -0.47, "volume_Å³": 17.1, "moment_μB": 0.0, "atoms_near": "B -1.84 0.63 -0.98; Ru 1.55 -0.75 1.92; Ru -0.40 -2.37 1.10; Ru 2.07 0.23 -1.64; Ru -0.30 1.91 -1.85; Ru 2.09 1.63 0.50; Ru 1.57 -2.17 -0.50; Ru -1.72 2.05 0.63; Ru -2.58 -0.58 0.80; Ru 0.38 1.61 2.35; B 0.08 0.06 -3.05; B -1.88 0.88 2.34; B -2.73 -0.83 -1.34; Ru -0.83 -0.63 3.25"}, "at_the_top": {"neighbours": {"B": {"count": 3, "shortest_Å": 2.15, "mean_Å": 2.26}, "Ru": {"count": 9, "shortest_Å": 2.6, "mean_Å": 2.89}}, "charge_e": -0.43, "volume_Å³": 17.6, "moment_μB": 0.0, "atoms_near": "B -1.53 1.47 -0.34; B -2.16 -0.31 -0.55; B 0.58 0.60 -2.23; Ru -0.02 -1.79 1.88; Ru 2.07 -1.60 0.29; Ru -2.19 -0.04 1.62; Ru 2.48 0.81 -0.87; Ru 0.21 2.53 -1.08; Ru -1.64 0.84 -2.36; Ru 1.86 -0.08 2.50; Ru -1.21 2.57 1.38; B -0.24 -0.78 -3.08; Ru -0.08 -3.22 -0.30; Ru 1.87 -1.14 -2.50; Ru -2.44 -2.41 0.49"}, "moving_most_across_the_top": "the guest", "at_the_end": {"neighbours": {"B": {"count": 4, "shortest_Å": 2.21, "mean_Å": 2.26}, "Ru": {"count": 11, "shortest_Å": 2.72, "mean_Å": 2.93}}, "charge_e": -0.43, "volume_Å³": 16.9, "moment_μB": 0.0}, "jump_Å": 2.05, "neighbours_left_behind": 4, "other_atoms_that_moved_over_1_Å": [], "band": [[0.0, 0.0], [0.1, 0.06], [0.4, 0.25], [0.8, 0.51], [1.1, 0.58], [1.5, 0.38], [1.9, 0.2], [2.0, 0.14]], "moved_with_spin": false, "rise_in_the_cell's_pressure_from_start_to_top_GPa": -0.11, "estimated_change_at_a_relaxed_volume_eV": {"barrier": 0.0}}}, {"hop": 4, "cell": 3, "between_sites_of": "Ru", "doubts": ["Some of these results are doubtful; see the notes after them."], "barrier_eV": {"r²SCAN": 1.29, "PBEsol": 1.25, "RPBE": 1.22}, "end_over_start_eV": {"r²SCAN": 0.31, "PBEsol": 0.21, "RPBE": 0.27}, "substitution_energy_eV": {"r²SCAN": 0.38, "PBEsol": 0.3, "RPBE": 0.36}, "binding_to_the_vacancy_eV": {"r²SCAN": 0.49, "PBEsol": 0.4, "RPBE": 0.49}, "activation_over_the_host's_own_atom_eV": {"r²SCAN": -0.9, "PBEsol": -0.89, "RPBE": -0.83}, "barrier_of_the_host's_own_atom_eV": {"r²SCAN": 1.7, "PBEsol": 1.74, "RPBE": 1.56}, "vacancy's_formation_energy_with_no_guest_eV": {"r²SCAN": 1.11, "PBEsol": 1.45, "RPBE": 1.13}, "log10_of_the_hop's_rate_per_s": {"100 °C": {"r²SCAN": -4.5, "PBEsol": -4.1, "RPBE": -3.6, "spread": 0.9}, "400 °C": {"r²SCAN": 3.5, "PBEsol": 3.8, "RPBE": 4.0, "spread": 0.5}}, "in_r²SCAN": {"with_no_vacancy": {"distance_from_the_site_Å": 0.0, "neighbours": {"B": {"count": 3, "shortest_Å": 2.16, "mean_Å": 2.2}, "Ru": {"count": 9, "shortest_Å": 2.57, "mean_Å": 2.76}}, "charge_e": -0.56, "volume_Å³": 15.6, "moment_μB": 0.0}, "at_the_start": {"neighbours": {"B": {"count": 3, "shortest_Å": 2.1, "mean_Å": 2.21}, "Ru": {"count": 9, "shortest_Å": 2.55, "mean_Å": 2.81}}, "charge_e": -0.51, "volume_Å³": 17.0, "moment_μB": 0.0, "atoms_near": "B -0.96 0.67 -1.75; B 1.62 1.22 0.80; B 0.10 -1.40 1.87; Ru -1.96 -0.65 1.50; Ru 0.50 2.18 -1.43; Ru 1.29 -2.02 -1.27; Ru 2.24 -0.74 1.40; Ru -2.40 -1.04 -1.10; Ru -0.78 -2.72 0.30; Ru 2.62 0.63 -0.99; Ru -0.14 2.54 1.49; B 1.71 -0.50 -2.59; Ru -0.10 0.34 3.16; B -1.50 2.43 -2.03"}, "at_the_top": {"neighbours": {"B": {"count": 3, "shortest_Å": 2.1, "mean_Å": 2.2}, "Ru": {"count": 6, "shortest_Å": 2.51, "mean_Å": 2.77}}, "charge_e": -0.45, "volume_Å³": 17.8, "moment_μB": 0.0, "atoms_near": "B 0.30 -0.09 -2.08; B -0.56 1.41 -1.63; B 2.14 0.34 0.70; Ru -0.99 -1.62 1.65; Ru 1.67 1.49 -1.33; Ru 0.84 1.81 1.74; Ru -1.54 -1.97 -0.96; B 1.07 -2.16 1.75; Ru -1.56 0.70 2.49; Ru -0.09 3.13 -0.42; B -2.97 1.17 0.69; Ru -1.72 -0.03 -2.88; Ru 0.87 -0.48 3.27"}, "moving_most_across_the_top": "the guest", "at_the_end": {"neighbours": {"B": {"count": 3, "shortest_Å": 2.15, "mean_Å": 2.2}, "Ru": {"count": 11, "shortest_Å": 2.71, "mean_Å": 2.88}}, "charge_e": -0.5, "volume_Å³": 16.6, "moment_μB": 0.0}, "jump_Å": 2.54, "neighbours_left_behind": 7, "other_atoms_that_moved_over_1_Å": [], "band": [[0.0, 0.0], [0.1, 0.08], [0.2, 0.41], [0.5, 0.83], [0.9, 1.15], [1.3, 1.26], [1.7, 1.14], [2.1, 0.71], [2.4, 0.53], [2.5, 0.41], [2.5, 0.36]], "moved_with_spin": false, "rise_in_the_cell's_pressure_from_start_to_top_GPa": 0.07, "estimated_change_at_a_relaxed_volume_eV": {"barrier": 0.0}}, "notes_on_the_results": {"doubts": ["At the start, a host atom lies over 1 Å from its place in the hop of the host's own atom.", "At the end, a host atom lies over 1 Å from its place in the hop of the host's own atom."]}}], "run_times": ["r²SCAN relaxations and elastic bands in our DFT code, for a hop into a vacancy, 4 runs (107 atoms): 33 to 49 s each on one H200.", "searches for lower electronic states, and single points in r²SCAN, PBEsol and RPBE, in our DFT code, 7 runs (107 to 108 atoms): 1,047 to 3,531 s each on 16 vCPUs (AMD EPYC).", "a search for paths on the learned potential PET-MAD-S 1.6, 4 runs (107 atoms): 660 to 947 s each on 4 vCPUs (AMD EPYC).", "r²SCAN relaxations and elastic bands in our DFT code, for a hop into a vacancy, 4 runs (107 atoms): 26 to 52 s each on one H100.", "searches for lower electronic states, and single points in r²SCAN, PBEsol and RPBE, in our DFT code, 9 runs (107 to 108 atoms): 34 to 112 s each on one H100.", "r²SCAN relaxations in our DFT code, of a guest on the host's site, 4 runs (108 atoms): 158 to 224 s each on 8 vCPUs (AMD EPYC 9755, Intel Xeon 6975P-C).", "r²SCAN relaxation of an element's crystal in our DFT code, 2 runs (1 to 2 atoms): 10 to 26 s each on 8 vCPUs (AMD EPYC).", "PBEsol relaxation of an element's crystal in our DFT code, 2 runs (1 to 2 atoms): 7 to 16 s each on 8 vCPUs (AMD EPYC, Intel Xeon).", "RPBE relaxation of an element's crystal in our DFT code, 2 runs (1 to 2 atoms): 7 to 23 s each on 8 vCPUs (AMD EPYC)."]}